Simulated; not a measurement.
{"formula": "Cu3(AsO4)2", "space_group": "P2_1/c", "property": "band gap", "method": {"name": "HSE06, without phonons or spin–orbit coupling", "program": "dft", "known_error": "In our tests on nine magnetic oxides of copper, HSE06's gap was always wider than the measured one, by 1.4 eV on average."}, "notes": ["Whether the gap is direct is judged in the zone of the magnetic cell, which is twice as large as the crystal's primitive cell and folds its bands.", "Excitations within a partly filled d shell can absorb light far below this gap.", "The remaining notes are on the crystal's structure and ground state.", "A real form can lie above another if it is made at high pressure or temperature. DFT can also misrank two forms, as r²SCAN puts rutile above anatase, and hcp Co above bcc.", "r²SCAN can choose the wrong magnetic order, or give one to a crystal that really has none."], "caution": "The crystal's structure or ground state is in some doubt; see the notes after the results.", "structure": {"cell": {"a": 6.303, "b": 8.654, "c": 11.357, "beta": 92.48}, "sites": [["Cu", "4e", 0.0921, 0.1906, 0.0684], ["Cu", "4e", 0.2416, 0.6609, 0.6326], ["Cu", "4e", 0.3825, 0.0271, 0.6221], ["As", "4e", 0.1037, 0.063, 0.3485], ["As", "4e", 0.4163, 0.6168, 0.3685], ["O", "4e", 0.0416, 0.2451, 0.3949], ["O", "4e", 0.0854, 0.0667, 0.6187], ["O", "4e", 0.1297, 0.0524, 0.2007], ["O", "4e", 0.2039, 0.6361, 0.4551], ["O", "4e", 0.3291, 0.5023, 0.9161], ["O", "4e", 0.3436, 0.657, 0.2247], ["O", "4e", 0.3931, 0.2437, 0.0824], ["O", "4e", 0.484, 0.0701, 0.8688]], "relaxed_in": "r²SCAN", "starting_structure": "a measured one from the Crystallography Open Database"}, "values": {"band_gap_eV": 3.6, "gap_type": "direct", "least_direct_gap_eV": 3.6, "sizes_of_the_largest_moments_within_atomic_spheres_μB": {"Cu": 0.78}}, "ground_state": {"method": "r²SCAN", "program": "dft", "energy_above_hull_meV_per_atom": 6, "band_gap_eV": 1.08, "magnetic_order": "antiferromagnetic"}, "notes_on_the_results": {"notes": ["The remaining notes are on the crystal's structure and ground state.", "The crystal lies 6 meV per atom above another structure of this formula, one from the Materials Project in space group P-1."]}, "run_times": {"this_property": ["HSE06 single point with band energies (104 atoms, 4 k-points, bands at 1 k-point, spin-polarised): 2.2 min on 32 vCPUs (AMD EPYC)."]}}